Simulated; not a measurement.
{"formula": "Ba6Rh5O15", "space_group": "R32", "property": "electric field gradients and quadrupole couplings", "method": {"name": "r²SCAN", "program": "dft", "known_error": "In our tests on 74 crystals, none a known magnet or with a U, 83 quadrupole couplings lay typically 10% from the measured ones, but small ones can be far off, and in four salts with nearly degenerate d orbitals Fe's Mössbauer splittings were mostly 1.6 to 3 times too large."}, "notes": ["The gradients are for atoms at rest. Vzz is the tensor's principal value of largest size. A coupling is the size of eQVzz/h, for the isotope's tabulated quadrupole moment Q (Stone, IAEA, INDC(NDS)-0833, 2021). A site's number counts its element's sites in the structure's order.", "The remaining notes are on the crystal's structure and ground state.", "r²SCAN can choose the wrong magnetic order, or give one to a crystal that really has none."], "caution": "Some of these results are doubtful; see the notes after them.", "structure": {"cell": {"a": 10.118, "c": 13.233}, "sites": [["Ba", "9d", 0.6443, 0, 0], ["Ba", "9e", 0.3262, 0, 0.5], ["Rh", "3a", 0, 0, 0], ["Rh", "6c", 0, 0, 0.2116], ["Rh", "6c", 0, 0, 0.4057], ["O", "9e", 0.8416, 0, 0.5], ["O", "18f", 0.0124, 0.1643, 0.6876], ["O", "18f", 0.0268, 0.8697, 0.1109]], "relaxed_in": "r²SCAN", "starting_structure": "a guess, made by putting other elements into another crystal's structure, and relaxing or resizing it with learned potentials"}, "values": {"sites": {"Ba1": {"Vzz_1e21_V_per_m2": 11.9, "asymmetry": 0.24, "isotope": "137Ba", "quadrupole_coupling_size_MHz": 67.6, "highest_NQR_line_MHz": 34.1}, "Ba2": {"Vzz_1e21_V_per_m2": -10.5, "asymmetry": 0.07, "isotope": "137Ba", "quadrupole_coupling_size_MHz": 60.0, "highest_NQR_line_MHz": 30.0}, "Rh1": {"Vzz_1e21_V_per_m2": 7.01, "asymmetry": 0.81}, "Rh2": {"Vzz_1e21_V_per_m2": 10.5, "asymmetry": 0.07}, "Rh3": {"Vzz_1e21_V_per_m2": 17.5, "asymmetry": 0.01}, "O1": {"Vzz_1e21_V_per_m2": -11.0, "asymmetry": 0.06, "Vzz_axis": "at right angles to c", "isotope": "17O", "quadrupole_coupling_size_MHz": 6.79, "highest_NQR_line_MHz": 2.04}, "O2": {"Vzz_1e21_V_per_m2": -10.7, "asymmetry": 0.1, "Vzz_axis": "at right angles to c", "isotope": "17O", "quadrupole_coupling_size_MHz": 6.6, "highest_NQR_line_MHz": 1.98}, "O3": {"Vzz_1e21_V_per_m2": -10.5, "asymmetry": 0.3, "isotope": "17O", "quadrupole_coupling_size_MHz": 6.53, "highest_NQR_line_MHz": 1.93}}}, "ground_state": {"method": "r²SCAN", "program": "dft", "energy_above_hull_meV_per_atom": 0, "magnetic_order": "antiferromagnetic"}, "notes_on_the_results": {"notes": ["By Löwdin's projections, O1's p orbital along the axis of Vzz holds 1.81 electrons, and the two across it 1.55 each on average; O2's p orbital along the axis of Vzz holds 1.81 electrons, and the two across it 1.56 each on average; O3's p orbital along the axis of Vzz holds 1.80 electrons, and the two across it 1.54 each on average. These counts move charge from anions to cations, so they compare only between sites with like neighbours, and to about 0.03 electron. In our tests such counts followed large changes of a gradient, but not always those of about 10%.", "The gradients are those of the magnetic state, whose order, uneven filling of the orbitals or slight distortion can give a site a gradient or an asymmetry that the structure's symmetry forbids. Where it makes a site's atoms differ, the largest is given. Vzz runs from −10.5 to −7.2 at O3 and from +11.4 to +11.9 at Ba1. An NQR line leaves out the hyperfine field of that order, which would split it.", "Where the asymmetry is near 1, Vzz's sign and axis say little.", "The remaining notes are on the crystal's structure and ground state.", "In its magnetic order, a distortion shifts atoms by up to 0.05 Å, which is averaged out in the structure that is given.", "Without a U, the gap in r²SCAN of a compound with moments on an open d shell can be several times too narrow.", "The ground state leaves out spin–orbit coupling, which is strong on Rh, and can change or remove the moments, and with them the order and any gap."]}, "run_times": {"this_property": ["r²SCAN single point with electric field gradients (52 atoms, 50 k-points, spin-polarised): 2.9 min on 16 vCPUs (AMD EPYC).", "r²SCAN single point (52 atoms, 50 k-points, spin-polarised): 3.4 min on 16 vCPUs (AMD EPYC).", "Together these used 1.7 vCPU-hours."]}}